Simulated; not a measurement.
{"formula": "VO(OH)2", "space_group": "C2/c", "property": "effective masses", "method": {"name": "r²SCAN+U+rVV10 without spin–orbit coupling or phonons, as the bare bands' conductivity masses, averaged over each edge's carriers at 300 K", "program": "The DFT code and BoltzTraP2 26.3.1"}, "notes": ["The layers lie in the bc plane.", "A carrier's mass is the harmonic mean over directions.", "The distance to the next band is the least at one k-point, among the states within 0.1 eV of the edge.", "A density-of-states mass is that of one band with both spins which would hold as many carriers.", "The moments are held in their order, which a real crystal may have lost at 300 K. Another order, even of nearly the same energy, can halve or double a heavy mass.", "These masses can depend strongly on the U, and with the same U two codes differed by a quarter in one of our tests. Real carriers in such a crystal may hop as small polarons, which are left out.", "Coordinates of k are in the reciprocal axes of the conventional cell.", "The remaining notes are on the crystal's structure and ground state.", "r²SCAN+U+rVV10 can choose the wrong magnetic order, or give one to a crystal that really has none.", "A U can give moments to a compound with one d electron that really has none, as it does the metal SrVO₃, and VO₂, whose ions really pair."], "caution": "Some of these results are doubtful; see the notes after them.", "values": {"electron_mass_mₑ": 1.3, "electron_masses_by_direction_mₑ": {"along b": 0.7, "at 7° from c": 1.7, "at 7° from the normal to the bc plane": 4.4}, "electron_mass_within_layers_mₑ": 0.99, "electron_density_of_states_mass_mₑ": 1.1, "effective_density_of_conduction_states_at_300_K_per_cm3": 2.7e+19, "conduction_bottom_at": "zone-boundary point k = (1, 0, 0)", "distance_to_the_next_conduction_band_of_its_spin_eV": 0.33, "distance_to_the_conduction_bottom_of_the_other_spin_eV": 0.81, "hole_mass_mₑ": 8.6, "hole_masses_by_direction_mₑ": {"at 2° from c": 4.0, "at 2° from the normal to the bc plane": 17, "along b": 26}, "hole_mass_within_layers_mₑ": 6.9, "hole_density_of_states_mass_mₑ": 9.1, "effective_density_of_valence_states_at_300_K_per_cm3": 6.9e+20, "valence_top_at": "zone-boundary point k = (0.5, 0.5, −0.5)", "distance_to_the_next_valence_band_of_its_spin_eV": 0.0, "distance_to_the_valence_top_of_the_other_spin_eV": 1.69}, "structure": {"cell": {"a": 10.465, "b": 3.845, "c": 6.004, "beta": 124.03}, "sites": [["V", "4e", 0, 0.0841, 0.25], ["O", "4e", 0, 0.5071, 0.25], ["O", "8f", 0.1484, 0.002, 0.1455], ["H", "8f", 0.2251, 0.1898, 0.7387]], "relaxed_in": "r²SCAN+U+rVV10 (U = 1 eV on V)", "starting_structure": "a calculated one from the Materials Project"}, "ground_state": {"method": "r²SCAN+U+rVV10", "program": "dft", "energy_above_hull_meV_per_atom": 0, "magnetic_order": "ferromagnetic", "kind_of_order_is_decided_in_this_method": false}, "notes_on_the_results": {"notes": ["The gap of these bands, 1.48 eV, is well under HSE06's, 3.06, but HSE06 can overstate the gaps of such compounds, so either may be the nearer.", "The remaining notes are on the crystal's structure and ground state.", "The magnetic order is undecided, since the lowest states are too close to rank with confidence.", "The gap depends on the order: in r²SCAN+U+rVV10 and on the same k-points, another state, with opposed spins and no net moment, has a gap that is 0.28 eV wider."], "on_the_method": {"known_error": "We have no test on magnets or on bands as narrow as its holes', whose masses depend strongly on the functional and the U, and whose real carriers often hop as small polarons."}}, "run_times": {"this_property": ["r²SCAN+U+rVV10 single point with band energies, 5 runs (12 atoms, 480 k-points, spin-polarised): from 13 s (bands at 298 k-points) to 19 s (bands at 320 k-points) on 16 vCPUs (AMD EPYC), summing to 82 s.", "BoltzTraP2, band interpolation and Boltzmann transport (12 atoms, 4 bands, 680 irreducible k-points): 19 s on 4 vCPUs (AMD EPYC).", "Together these used 23 vCPU-minutes."]}}